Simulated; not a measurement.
{"formula": "La3MgPd12", "space_group": "P4/mmm", "property": "Bader charges", "method": {"name": "r²SCAN, with Bader's analysis of the density", "program": "our DFT code", "known_error": "In our tests on over 100 crystals, our DFT code's and VASP's mean charges of an element differed by 0.01 e in the median, and by about 0.3 e at most, in perchlorates, where our DFT code's match a calculation with all the electrons."}, "notes": ["Sites are numbered by element in the order of the structure's list, and are given only where an element's atoms differ by 0.05 e or more.", "A Bader charge is not an oxidation state: in a salt it's usually smaller, and in an alloy it also counts how the atoms share the space.", "Our own script averages the atoms' charges, and gives any maximum of the density on a bond between two like atoms of a non-metal or metalloid to those atoms.", "Electrons between the atoms, as in an electride, count as an atom's unless the density has a maximum there."], "values": {"mean_charges_e": {"La": 1.47, "Mg": 1.61, "Pd": -0.5}, "charges_of_unlike_sites_e": {"Pd1": -0.48, "Pd2": -0.43, "Pd3": -0.49, "Pd4": -0.47, "Pd5": -0.56}, "mean_basin_volumes_Å3": {"La": 18.0, "Mg": 5.6, "Pd": 18.7}}, "structure": {"cell": {"a": 4.178, "c": 16.264}, "sites": [["La", "1a", 0, 0, 0], ["La", "2g", 0, 0, 0.2618], ["Mg", "1b", 0, 0, 0.5], ["Pd", "1c", 0.5, 0.5, 0], ["Pd", "1d", 0.5, 0.5, 0.5], ["Pd", "2h", 0.5, 0.5, 0.2576], ["Pd", "4i", 0, 0.5, 0.1291], ["Pd", "4i", 0, 0.5, 0.3887]], "relaxed_in": "r²SCAN", "starting_structure": "a calculated one from the Alexandria database"}, "ground_state": {"method": "r²SCAN", "program": "our DFT code", "energy_above_hull_meV_per_atom": 15, "magnetic_order": "none"}, "run_times": {"this_property": ["Our DFT code, r²SCAN single point with Bader charges (16 atoms, 726 k-points): 14 s on 16 vCPUs (AMD EPYC)."]}}